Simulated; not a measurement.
{"formula": "PrB3O6", "space_group": "C2/c", "property": "band gap", "method": {"name": "HSE06, without phonons or spin–orbit coupling", "program": "our DFT code"}, "notes": ["HSE06's band edges were sought on its k-mesh, at points where the ground state's bands lie at or near their edges, and where its own levels pointed to a narrower gap. So a place that symmetry doesn't fix is usually taken from those bands, and is only rough.", "Real 4f levels can lie within the gap, and absorb light below it.", "Coordinates of k are in the reciprocal axes of the conventional cell.", "The remaining notes are on the crystal's structure and ground state.", "Pr is calculated as trivalent, with its 4f electrons held in the core, so their moment and levels are left out. Its PAW file is pslibrary's, regenerated with an added f projector that was set by agreement with VASP.", "Pr's filled 4f level can really lie above the anions' bands, and narrow the gap greatly. Pr₂O₃'s measured optical gap is 3.9 eV (quoted by Boust et al., arXiv:2110.00400), while in our test HSE06 gave 5.3 with Pr's 4f shell frozen."], "structure": {"cell": {"a": 9.852, "b": 8.141, "c": 6.421, "beta": 126.71}, "sites": [["Pr", "4e", 0, 0.1981, 0.25], ["B", "4e", 0, 0.7787, 0.25], ["B", "8f", 0.2257, 0.4319, 0.0826], ["O", "8f", 0.1025, 0.3122, 0.9915], ["O", "8f", 0.1058, 0.1128, 0.7135], ["O", "8f", 0.2009, 0.414, 0.4998]], "relaxed_in": "r²SCAN", "starting_structure": "a measured one from the Crystallography Open Database"}, "values": {"band_gap_eV": 7.33, "gap_type": "indirect", "valence_top_at": "near k = (0, 0.74, 0)", "conduction_bottom_at": "near k = (0, 0.41, 0)", "least_direct_gap_eV": 7.39, "least_direct_gap_at": "near k = (0, 0.5, 0)"}, "ground_state": {"method": "r²SCAN", "program": "our DFT code", "energy_above_hull_meV_per_atom": 0, "band_gap_eV": 6.18, "magnetic_order_without_4f_moments": "none"}, "notes_on_the_results": {"notes": ["At their nearest, the two edges' k-points lie 0.26 Å⁻¹ apart."], "on_the_method": {"known_error": "In our tests on 19 crystals other than halides to which it gave over 6 eV, HSE06 missed the measured gap, mostly an edge of absorption, by 0.65 eV on average, and was usually too narrow."}}, "run_times": {"this_property": ["Our DFT code, HSE06 single point with band energies (20 atoms, 3×3×3 k-mesh, bands at 8 k-points): 1.8 min on 16 vCPUs (AMD EPYC)."]}}